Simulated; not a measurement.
{"formula": "NaPrTiO4", "space_group": "P4/nmm", "property": "refractive index and optical absorption", "method": {"name": "r²SCAN by independent particles, moved to HSE06's gap, without excitons, local fields, phonons or spin–orbit coupling", "program": "our DFT code"}, "notes": ["The 4f electrons of Pr are held in the core, so every transition from or to them is missing, and the real crystal can absorb light below these onsets.", "The onsets share the error of HSE06's gap. In our tests on 35 oxides of early transition metals to which it gave over 4 eV, HSE06's gap was always wider than the measured one, mostly an edge of absorption, by 1.0 eV on average.", "The remaining notes are on the crystal's structure and ground state.", "Pr is calculated as trivalent, with its 4f electrons held in the core, so their moment and levels are left out. Its PAW file is pslibrary's, regenerated with an added f projector that was set by agreement with VASP.", "Pr's filled 4f level can really lie above the anions' bands, and narrow the gap greatly.", "The gap in r²SCAN is usually too narrow, unless a real 4f level lies inside it."], "values": {"refractive_index_at_long_wavelengths": 2.0, "electronic_permittivity": 4.0, "refractive_index_at_589_nm": 2.04, "refractive_index_at_589_nm_by_polarisation": {"across c": 2.02, "along c": 2.08}, "birefringence_at_long_wavelengths": 0.061, "birefringence_at_589_nm": 0.06, "abbe_number": 33, "onset_of_direct_absorption_at_1_per_μm_eV": 4.54, "onset_above_band_gap_eV": 0.27, "onset_of_direct_absorption_at_10_per_μm_eV": 5.66, "direct_absorption_at_589_nm_per_μm": 0, "efficiency_of_an_ideal_solar_cell_0.5_μm_thick_by_direct_absorption_percent": 0.0}, "structure": {"origin_choice": 2, "cell": {"a": 3.734, "c": 13.087}, "sites": [["Na", "2c", 0.25, 0.25, 0.0826], ["Pr", "2c", 0.25, 0.25, 0.3903], ["Ti", "2c", 0.25, 0.25, 0.7749], ["O", "2c", 0.25, 0.25, 0.5715], ["O", "2c", 0.25, 0.25, 0.9081], ["O", "4f", 0.75, 0.25, 0.262]], "relaxed_in": "r²SCAN", "starting_structure": "a calculated one from the Materials Project"}, "ground_state": {"method": "r²SCAN", "program": "our DFT code", "energy_above_hull_meV_per_atom": 0, "magnetic_order_without_4f_moments": "none"}, "notes_on_the_results": {"notes": ["Every transition is moved up by 1.22 eV, which makes the least direct gap 4.36 eV, as in HSE06. The band gap in HSE06 is 4.27 eV, and without phonons nothing is absorbed between the two.", "The transition across r²SCAN's least direct gap, at Γ, is weak: its Kane energy 2|p|²/m is 0.06 eV, as a mean over polarisations (0.08 across c and 0.00 along c). Several states lie at each end, and the Kane energy is summed over those at one end. The first transition at that point whose mean Kane energy is 1 eV or more lies 0.22 eV higher.", "Some polarisation reaches 1 per μm at 4.39 eV, and at 5.67 eV all of them do, a spread of 1.28 eV. By axis, it is first reached at 4.39 eV across c and 5.67 eV along c. In between, the strongest absorption falls back to 1.2 per μm, at 4.51 eV.", "Up to 11 eV, the mean ε₂, smoothed, has peaks of 6.8 at 8.1 eV and 6.9 at 9.6 eV."], "on_the_method": {"known_error": "We have no test with 4f electrons held in the core, and in our tests on 54 other crystals with direct gaps over 1.2 eV, it missed the refractive index measured below the gap by 3% on average."}}, "run_times": {"this_property": ["Our DFT code, HSE06 single point with band energies (14 atoms, 36 k-points, bands at 3 k-points): 46 s on 16 vCPUs (AMD EPYC).", "Our DFT code, r²SCAN single point with independent-particle optics, 2 runs (14 atoms, 128 k-points): 14 s (1 k-point for the optics, 42 empty bands) and 2.2 min (61 empty bands) on 4 vCPUs (AMD EPYC).", "Together these used 22 vCPU-minutes."]}}